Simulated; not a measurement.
{"formula": "C11H13N5O4", "space_group": "P2_1", "property": "electric field gradients and quadrupole couplings", "method": {"name": "r²SCAN+rVV10", "program": "dft", "known_error": "In our tests on 74 crystals, 83 quadrupole couplings of various elements lay typically 10% from the measured ones, and within 25% four times in five, though small ones can be far off."}, "notes": ["The gradients are for atoms at rest. Vzz is the tensor's principal value of largest size. A coupling is the size of eQVzz/h, for the isotope's tabulated quadrupole moment Q (Stone, IAEA, INDC(NDS)-0833, 2021). A site's number counts its element's sites in the structure's order.", "Our tests had no ²H, and no ¹⁴N in a molecule. Where water or a CH₃, NH₃ or NH₄ group turns, a measured coupling is an average, and can be far smaller.", "The remaining notes are on the crystal's structure and ground state.", "In a crystal of molecules, the gap in r²SCAN+rVV10 was typically 35 to 45% narrower than by G₀W₀ in our tests."], "caution": "Some of these results are doubtful; see the notes after them.", "structure": {"cell": {"a": 5.221, "b": 9.873, "c": 11.248, "beta": 93.48}, "sites": [["C", "2a", 0.0095, 0, 0.3702], ["C", "2a", 0.0273, 0.1468, 0.4059], ["C", "2a", 0.0459, 0.9911, 0.0201], ["C", "2a", 0.0783, 0.372, 0.7999], ["C", "2a", 0.1825, 0.8243, 0.2548], ["C", "2a", 0.1877, 0.2419, 0.7479], ["C", "2a", 0.2297, 0.4269, 0.1138], ["C", "2a", 0.2669, 0.9338, 0.3443], ["C", "2a", 0.2864, 0.3557, 0.0116], ["C", "2a", 0.3839, 0.4009, 0.2185], ["C", "2a", 0.3968, 0.7455, 0.8929], ["H", "2a", 0.0862, 0.441, 0.5624], ["H", "2a", 0.1259, 0.2034, 0.3382], ["H", "2a", 0.14, 0.1559, 0.4907], ["H", "2a", 0.2048, 0.0405, 0.0687], ["H", "2a", 0.2412, 0.1631, 0.8123], ["H", "2a", 0.2249, 0.5441, 0.3205], ["H", "2a", 0.2907, 0.7352, 0.6596], ["H", "2a", 0.243, 0.6716, 0.8912], ["H", "2a", 0.3219, 0.7896, 0.1931], ["H", "2a", 0.3078, 0.8106, 0.4819], ["H", "2a", 0.3322, 0.2597, 0.6837], ["H", "2a", 0.389, 1.0074, 0.3015], ["H", "2a", 0.4603, 0.445, 0.3962], ["O", "2a", 0.0608, 0.7123, 0.3133], ["O", "2a", 0.1403, 0.4936, 0.7413], ["O", "2a", 0.2202, 0.7012, 0.5806], ["O", "2a", 0.407, 0.884, 0.4452], ["N", "2a", 0.0225, 0.5113, 0.092], ["N", "2a", 0.1054, 0.3981, 0.9253], ["N", "2a", 0.351, 0.4654, 0.3205], ["N", "2a", 0.4332, 0.8044, 0.788], ["N", "2a", 0.4756, 0.2654, 1.0025]], "relaxed_in": "r²SCAN+rVV10", "starting_structure": "a measured one from the Crystallography Open Database"}, "values": {"sites": {"C1": {"Vzz_1e21_V_per_m2": 4.26, "asymmetry": 0.09}, "C2": {"Vzz_1e21_V_per_m2": 3.51, "asymmetry": 0.31}, "C3": {"Vzz_1e21_V_per_m2": -2.4, "asymmetry": 0.06}, "C4": {"Vzz_1e21_V_per_m2": -3.12, "asymmetry": 0.84}, "C5": {"Vzz_1e21_V_per_m2": 3.88, "asymmetry": 0.34}, "C6": {"Vzz_1e21_V_per_m2": 4.43, "asymmetry": 0.55}, "C7": {"Vzz_1e21_V_per_m2": -1.22, "asymmetry": 0.34}, "C8": {"Vzz_1e21_V_per_m2": 2.97, "asymmetry": 0.42}, "C9": {"Vzz_1e21_V_per_m2": -2.35, "asymmetry": 0.14}, "C10": {"Vzz_1e21_V_per_m2": 2.83, "asymmetry": 0.51}, "C11": {"Vzz_1e21_V_per_m2": 2.83, "asymmetry": 0.89}, "H1": {"Vzz_1e21_V_per_m2": 2.55, "asymmetry": 0.05, "isotope": "2H", "quadrupole_coupling_size_MHz": 0.176, "highest_NQR_line_MHz": 0.135}, "H2": {"Vzz_1e21_V_per_m2": 2.64, "asymmetry": 0.07, "isotope": "2H", "quadrupole_coupling_size_MHz": 0.183, "highest_NQR_line_MHz": 0.14}, "H3": {"Vzz_1e21_V_per_m2": 2.7, "asymmetry": 0.06, "isotope": "2H", "quadrupole_coupling_size_MHz": 0.187, "highest_NQR_line_MHz": 0.143}, "H4": {"Vzz_1e21_V_per_m2": 2.87, "asymmetry": 0.09, "isotope": "2H", "quadrupole_coupling_size_MHz": 0.198, "highest_NQR_line_MHz": 0.154}, "H5": {"Vzz_1e21_V_per_m2": 2.64, "asymmetry": 0.03, "isotope": "2H", "quadrupole_coupling_size_MHz": 0.183, "highest_NQR_line_MHz": 0.139}, "H6": {"Vzz_1e21_V_per_m2": 3.13, "asymmetry": 0.18, "isotope": "2H", "quadrupole_coupling_size_MHz": 0.216, "highest_NQR_line_MHz": 0.172}, "H7": {"Vzz_1e21_V_per_m2": 2.61, "asymmetry": 0.22, "isotope": "2H", "quadrupole_coupling_size_MHz": 0.181, "highest_NQR_line_MHz": 0.146}, "H8": {"Vzz_1e21_V_per_m2": 2.8, "asymmetry": 0.08, "isotope": "2H", "quadrupole_coupling_size_MHz": 0.194, "highest_NQR_line_MHz": 0.149}, "H9": {"Vzz_1e21_V_per_m2": 2.59, "asymmetry": 0.06, "isotope": "2H", "quadrupole_coupling_size_MHz": 0.179, "highest_NQR_line_MHz": 0.137}, "H10": {"Vzz_1e21_V_per_m2": 2.79, "asymmetry": 0.2, "isotope": "2H", "quadrupole_coupling_size_MHz": 0.193, "highest_NQR_line_MHz": 0.154}, "H11": {"Vzz_1e21_V_per_m2": 2.63, "asymmetry": 0.08, "isotope": "2H", "quadrupole_coupling_size_MHz": 0.182, "highest_NQR_line_MHz": 0.14}, "H12": {"Vzz_1e21_V_per_m2": 2.57, "asymmetry": 0.05, "isotope": "2H", "quadrupole_coupling_size_MHz": 0.178, "highest_NQR_line_MHz": 0.136}, "H13": {"Vzz_1e21_V_per_m2": 3.29, "asymmetry": 0.17, "isotope": "2H", "quadrupole_coupling_size_MHz": 0.228, "highest_NQR_line_MHz": 0.18}, "O1": {"Vzz_1e21_V_per_m2": -19.2, "asymmetry": 0.63, "isotope": "17O", "quadrupole_coupling_size_MHz": 11.9, "highest_NQR_line_MHz": 3.34}, "O2": {"Vzz_1e21_V_per_m2": -18.1, "asymmetry": 0.92, "isotope": "17O", "quadrupole_coupling_size_MHz": 11.2, "highest_NQR_line_MHz": 3.0}, "O3": {"Vzz_1e21_V_per_m2": 15.6, "asymmetry": 0.97, "isotope": "17O", "quadrupole_coupling_size_MHz": 9.67, "highest_NQR_line_MHz": 2.57}, "O4": {"Vzz_1e21_V_per_m2": 16.0, "asymmetry": 0.89, "isotope": "17O", "quadrupole_coupling_size_MHz": 9.88, "highest_NQR_line_MHz": 2.66}, "N1": {"Vzz_1e21_V_per_m2": -8.13, "asymmetry": 0.03, "Vzz_axis": "at 50° to its shortest bond (to C)", "isotope": "14N", "quadrupole_coupling_size_MHz": 4.02, "highest_NQR_line_MHz": 3.04}, "N2": {"Vzz_1e21_V_per_m2": -6.59, "asymmetry": 0.15, "Vzz_axis": "at 87° to its shortest bond (to C)", "isotope": "14N", "quadrupole_coupling_size_MHz": 3.25, "highest_NQR_line_MHz": 2.57}, "N3": {"Vzz_1e21_V_per_m2": -6.84, "asymmetry": 0.39, "Vzz_axis": "at 88° to the line to its nearest atom, an H", "isotope": "14N", "quadrupole_coupling_size_MHz": 3.38, "highest_NQR_line_MHz": 2.87}, "N4": {"Vzz_1e21_V_per_m2": -6.7, "asymmetry": 0.44, "Vzz_axis": "at 58° to its shortest bond (to C)", "isotope": "14N", "quadrupole_coupling_size_MHz": 3.31, "highest_NQR_line_MHz": 2.85}, "N5": {"Vzz_1e21_V_per_m2": -7.53, "asymmetry": 0.24, "Vzz_axis": "at 55° to its shortest bond (to C)", "isotope": "14N", "quadrupole_coupling_size_MHz": 3.72, "highest_NQR_line_MHz": 3.01}}}, "ground_state": {"method": "r²SCAN+rVV10", "program": "dft", "energy_above_hull_meV_per_atom": 263, "magnetic_order": "none"}, "notes_on_the_results": {"notes": ["By Löwdin's projections, N1's p orbital along the axis of Vzz holds 1.58 electrons, and the two across it 1.16 each on average; N3's p orbital along the axis of Vzz holds 1.65 electrons, and the two across it 1.29 each on average; N5's p orbital along the axis of Vzz holds 1.59 electrons, and the two across it 1.19 each on average. These counts move charge from anions to cations, so they compare only between sites with like neighbours, and to about 0.03 electron. In our tests such counts followed large changes of a gradient, but not always those of about 10%.", "Where the asymmetry is near 1, Vzz's sign and axis say little.", "The remaining notes are on the crystal's structure and ground state.", "Its volume ends 5% smaller than in the measured structure from which it began. The calculation leaves out thermal and zero-point expansion."]}, "run_times": {"this_property": ["r²SCAN+rVV10 single point with electric field gradients (66 atoms, 72 k-points): 24 s on 16 vCPUs (AMD EPYC).", "r²SCAN+rVV10 single point (66 atoms, 72 k-points): 1.9 min on 16 vCPUs (Intel Xeon).", "Together these used 38 vCPU-minutes."]}}